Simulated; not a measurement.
{"material": "NiGe on GaN(10-10)", "family": "contacts to nitride semiconductors", "design": {"semiconductor": "GaN", "face": "(10-10)", "contact": "NiGe"}, "name": "NiGe on GaN(10-10)", "semiconductor": "GaN", "semiconductor_face": "(10-10)", "contact": "NiGe", "contact_structure": "MnP type", "contact_space_group": "Pnma", "spin": "none, so any magnetic order is left out", "terminating_element": null, "segregated_element": null, "method": "Periodic cells of alternating semiconductor and contact, each with two interfaces and its own orientation of the contact, which takes the strain. The learned potential PET-MAD chose each cell's endings and arrangement. Our DFT code then relaxed all but the semiconductor's middle in r²SCAN (PAW, 480 eV). A barrier joins r²SCAN's Fermi level to the bulk's HSE06 band edges through the electrostatic potential in that middle, with spin–orbit coupling in the valence edge. It and the interface energy are means of the cell's two interfaces. The interface energy is against the bulk semiconductor and the strained contact, whose strain energy is the learned potential's, at the chemical potentials given, which are in the middle of any range that is left free, and against the pure element for any added atoms. That with no reservoir has each cell at the potentials that favour it least, of those that the two crystals allow. A relaxation has settled once its forces are under 0.12 eV/Å and the next step promises under 0.03 eV, or once they are under 0.35 eV/Å and two steps have gained under 0.03 eV.", "check_against_measurements": {"summary": "This method failed its comparison with measurements on such contacts. Against published electron barriers of 13 contacts on GaN and AlN, it was 1.16 eV off (root mean square), though studies of n-type and p-type layers differ by more than that among themselves. Within one study, the difference between two contacts was 1.00 eV off, which is worse than the 0.42 eV of predicting none. AlGaN₂, BN, most compounds and interface energies are unchecked. That comparison came before the search was made to favour stoichiometric faces, and a rerun of most of its cases was still worse than predicting none. The calculated gaps of GaN and AlN are 3.15 and 5.61 eV, against a measured 3.43 (Liu et al., MRS Proceedings) and 6.02 (Physical Review B 82, 075208, 2010). So these values are this method's, and aren't known to be a real contact's.", "properties": {}}, "notes": ["every interface is clean and at 0 K; the search lets the outer 3 to 4 Å of each crystal mix, which for a reactive metal can take up most or all of the contact, as that may be only 11 Å thick", "the search is short and can miss the lowest arrangement, and the barriers have no image lowering or band bending", "the k-mesh is shifted to leave out the zone's centre, so states at a band's very edge aren't sampled; a negative barrier means that the Fermi level lies in the band, and its size is rough", "VASP supplied the band edges' small steps from the k-mesh to the true extrema, and the spin–orbit shift", "in choosing the cells, any more or less N than a stoichiometric face has was priced at whichever end of the semiconductor's range of chemical potentials favours it least"], "electron_barrier_eV": 1.05, "hole_barrier_eV": 2.1, "hse06_band_gap_eV": 3.15, "interface_energy_J_per_m2": 1.52, "interface_energy_with_no_reservoir_J_per_m2": 1.54, "values_are": "means over the cells", "cells_without_a_result": 0, "barrier_standard_error_eV": 0.19, "barrier_standard_error_is": "from the 0.27 eV by which such a contact's cells usually scatter", "chemical_potentials_against_the_elements_eV": {"Ga": -0.65, "N": -0.65, "Ni": -0.26, "Ge": -0.26}, "cells": [{"contact_face": "(011)", "contact_strains_percent": [-2.2, -5.5], "area_angstrom2": 33.1, "formula": "Ga32Ge16N32Ni16", "electron_barrier_eV": 1.0, "hole_barrier_eV": 2.15, "interface_energy_J_per_m2": 1.43, "k_mesh": [6, 4, 1], "largest_force_eV_per_angstrom": 0.062, "relaxation_settled": true, "thickest_mixed_layer_angstrom": 0.0, "contact_atoms": 32, "contact_atoms_over_3.6_angstrom_from_the_semiconductors": 20, "structure_from_the_learned_potential": {"lattice_angstrom": [[0.0, 5.194, 0.0], [-6.377, 0.0, 0.0], [1.57, 0.011, 35.142]], "species": ["Ge", "Ge", "Ge", "Ge", "Ni", "Ni", "Ni", "Ni", "Ge", "Ge", "Ga", "Ga", "N", "N", "N", "N", "Ga", "Ga", "Ga", "Ga", "N", "N", "N", "N", "Ga", "Ga", "Ga", "N", "Ga", "N", "Ga", "N", "Ga", "N", "Ga", "N", "Ga", "N", "Ga", "N", "Ga", "N", "Ga", "N", "Ga", "N", "Ga", "N", "Ga", "N", "Ga", "N", "Ga", "N", "Ga", "N", "Ga", "N", "Ga", "Ga", "N", "N", "N", "N", "Ga", "Ga", "Ga", "Ga", "N", "N", "N", "N", "Ga", "Ga", "Ge", "Ge", "Ni", "Ni", "Ni", "Ni", "Ge", "Ge", "Ge", "Ge", "Ni", "Ni", "Ni", "Ni", "Ge", "Ge", "Ge", "Ge", "Ni", "Ni", "Ni", "Ni"], "cartesian_positions_angstrom": [[-3.238, 2.165, -14.9], [-6.379, 1.738, -14.866], [-1.61, 5.079, -13.901], [-4.77, 4.632, -13.948], [-0.232, 3.36, -13.24], [-2.939, 3.425, -13.068], [-3.409, 0.834, -12.562], [-6.136, 0.781, -12.531], [-4.808, 2.599, -11.89], [-1.552, 2.181, -11.74], [-4.796, 0.064, -10.271], [-1.585, 5.187, -10.184], [-4.792, 3.273, -10.1], [-1.588, 3.219, -10.082], [-3.2, 0.629, -9.234], [-6.369, 0.632, -9.205], [-3.2, 2.591, -9.169], [-6.366, 2.591, -9.146], [-3.195, 5.189, -7.37], [-6.371, 5.19, -7.355], [-3.194, 3.233, -7.352], [-6.373, 3.236, -7.336], [-1.598, 0.635, -6.453], [-4.78, 0.639, -6.443], [-1.597, 2.592, -6.428], [-4.78, 2.593, -6.418], [-4.781, 0.002, -4.594], [-4.782, 3.24, -4.597], [-1.595, 0.002, -4.599], [-1.595, 3.238, -4.602], [0.0, 2.599, -3.682], [0.0, 0.642, -3.682], [-3.188, 2.599, -3.682], [-3.188, 0.642, -3.682], [-3.188, 0.002, -1.841], [-3.188, 3.239, -1.841], [0.0, 0.002, -1.841], [0.0, 3.239, -1.841], [-4.783, 2.599, -0.92], [-4.783, 0.642, -0.92], [-1.594, 2.599, -0.92], [-1.594, 0.642, -0.92], [-1.594, 0.002, 0.92], [-1.594, 3.239, 0.92], [-4.783, 0.002, 0.92], [-4.783, 3.239, 0.92], [-3.188, 2.599, 1.841], [-3.188, 0.642, 1.841], [0.0, 2.599, 1.841], [0.0, 0.642, 1.841], [0.0, 0.002, 3.682], [0.0, 3.239, 3.682], [-3.188, 0.002, 3.682], [-3.188, 3.239, 3.682], [-1.594, 2.601, 4.594], [-1.595, 0.645, 4.596], [-4.781, 2.601, 4.599], [-4.782, 0.643, 4.601], [-1.596, 5.196, 6.419], [-4.78, 5.196, 6.428], [-1.596, 3.243, 6.443], [-4.779, 3.24, 6.452], [-0.005, 0.648, 7.337], [-3.184, 0.645, 7.352], [-0.004, 2.602, 7.356], [-3.181, 2.602, 7.368], [-0.01, 5.201, 9.147], [-3.177, 5.2, 9.169], [-0.007, 3.241, 9.206], [-3.177, 3.238, 9.231], [-4.789, 0.639, 10.082], [-1.586, 0.691, 10.099], [-4.79, 2.606, 10.186], [-1.582, 2.675, 10.269], [-4.829, 4.796, 11.74], [-1.573, 5.209, 11.888], [-0.246, 3.393, 12.528], [-2.98, 3.44, 12.546], [-3.442, 0.841, 13.069], [-6.155, 0.772, 13.245], [-1.613, 2.055, 13.942], [-4.773, 2.491, 13.9], [-0.003, 4.341, 14.867], [-3.149, 4.766, 14.895], [-1.782, 3.307, 15.994], [-4.994, 0.833, 15.737], [-4.559, 3.392, 16.14], [-1.316, 0.742, 16.033], [-3.196, 1.789, 17.091], [0.039, 2.295, 17.199], [-1.617, 4.393, 18.047], [-4.854, 4.896, 17.941], [-3.498, 3.338, 19.09], [-0.254, 0.798, 19.005], [-6.195, 3.431, 19.404], [-3.034, 0.71, 19.15]]}, "structure_relaxed_in_r2scan": {"lattice_angstrom": [[0.0, 5.194, 0.0], [-6.377, 0.0, 0.0], [1.619, 0.016, 35.182]], "species": ["Ge", "Ge", "Ge", "Ge", "Ni", "Ni", "Ni", "Ni", "Ge", "Ge", "Ga", "Ga", "N", "N", "N", "N", "Ga", "Ga", "Ga", "Ga", "N", "N", "N", "N", "Ga", "Ga", "Ga", "N", "Ga", "N", "Ga", "N", "Ga", "N", "Ga", "N", "Ga", "N", "Ga", "N", "Ga", "N", "Ga", "N", "Ga", "N", "Ga", "N", "Ga", "N", "Ga", "N", "Ga", "N", "Ga", "N", "Ga", "N", "Ga", "Ga", "N", "N", "N", "N", "Ga", "Ga", "Ga", "Ga", "N", "N", "N", "N", "Ga", "Ga", "Ge", "Ge", "Ni", "Ni", "Ni", "Ni", "Ge", "Ge", "Ge", "Ge", "Ni", "Ni", "Ni", "Ni", "Ge", "Ge", "Ge", "Ge", "Ni", "Ni", "Ni", "Ni"], "cartesian_positions_angstrom": [[-3.227, 2.177, -14.99], [-6.396, 1.682, -14.873], [-1.645, 5.06, -13.879], [-4.783, 4.708, -13.884], [-0.219, 3.347, -13.275], [-2.989, 3.39, -13.098], [-3.387, 0.774, -12.421], [-6.193, 0.751, -12.441], [-4.819, 2.571, -11.898], [-1.56, 2.243, -11.742], [-4.784, 0.072, -10.269], [-1.576, 5.228, -10.206], [-4.79, 3.277, -10.113], [-1.582, 3.251, -10.078], [-3.19, 0.648, -9.219], [-6.36, 0.649, -9.195], [-3.195, 2.608, -9.179], [-6.363, 2.605, -9.155], [-3.19, 5.201, -7.374], [-6.367, 5.201, -7.361], [-3.192, 3.244, -7.352], [-6.369, 3.246, -7.336], [-1.594, 0.643, -6.447], [-4.776, 0.645, -6.437], [-1.595, 2.598, -6.434], [-4.778, 2.598, -6.424], [-4.781, 0.003, -4.598], [-4.782, 3.241, -4.594], [-1.595, 0.003, -4.603], [-1.595, 3.24, -4.6], [0.0, 2.599, -3.682], [0.0, 0.642, -3.682], [-3.188, 2.599, -3.682], [-3.188, 0.642, -3.682], [-3.188, 0.002, -1.841], [-3.188, 3.239, -1.841], [0.0, 0.002, -1.841], [0.0, 3.239, -1.841], [-4.783, 2.599, -0.92], [-4.783, 0.642, -0.92], [-1.594, 2.599, -0.92], [-1.594, 0.642, -0.92], [-1.594, 0.002, 0.92], [-1.594, 3.239, 0.92], [-4.783, 0.002, 0.92], [-4.783, 3.239, 0.92], [-3.188, 2.599, 1.841], [-3.188, 0.642, 1.841], [0.0, 2.599, 1.841], [0.0, 0.642, 1.841], [0.0, 0.002, 3.682], [0.0, 3.239, 3.682], [-3.188, 0.002, 3.682], [-3.188, 3.239, 3.682], [-1.596, 2.6, 4.597], [-1.595, 0.645, 4.593], [-4.782, 2.6, 4.602], [-4.782, 0.644, 4.599], [-1.6, 5.197, 6.422], [-4.784, 5.197, 6.433], [-1.602, 3.245, 6.436], [-4.785, 3.242, 6.446], [-0.009, 0.652, 7.334], [-3.187, 0.65, 7.349], [-0.011, 2.607, 7.36], [-3.188, 2.606, 7.372], [-0.017, 5.206, 9.153], [-3.185, 5.209, 9.176], [-0.019, 3.25, 9.194], [-3.189, 3.25, 9.215], [-4.798, 0.658, 10.074], [-1.591, 0.686, 10.108], [-4.801, 2.635, 10.202], [-1.596, 2.675, 10.267], [-4.823, 4.843, 11.738], [-1.567, 5.18, 11.894], [-0.199, 3.36, 12.443], [-2.994, 3.38, 12.417], [-3.4, 0.804, 13.09], [-6.166, 0.761, 13.267], [-1.604, 2.116, 13.883], [-4.743, 2.476, 13.864], [-0.001, 4.292, 14.866], [-3.166, 4.796, 14.988], [-1.776, 3.309, 16.008], [-5.036, 0.81, 15.763], [-4.574, 3.347, 16.11], [-1.297, 0.78, 15.895], [-3.172, 1.76, 17.084], [0.027, 2.255, 17.223], [-1.604, 4.357, 18.089], [-4.805, 4.846, 17.951], [-3.477, 3.381, 19.291], [-0.202, 0.753, 19.055], [-6.121, 3.409, 19.413], [-3.002, 0.714, 19.163]]}}, {"contact_face": "(010)", "contact_strains_percent": [6.8, 0.7], "area_angstrom2": 66.2, "formula": "Ga64Ge32N64Ni31", "electron_barrier_eV": 1.1, "hole_barrier_eV": 2.06, "interface_energy_J_per_m2": 1.61, "rough_electron_barriers_at_the_semiconductors_upper_and_lower_faces_from_the_field_in_its_middle_eV": [0.98, 1.21], "k_mesh": [4, 4, 1], "largest_force_eV_per_angstrom": 0.064, "relaxation_settled": true, "thickest_mixed_layer_angstrom": 0.0, "contact_atoms": 63, "contact_atoms_over_3.6_angstrom_from_the_semiconductors": 45, "structure_from_the_learned_potential": {"lattice_angstrom": [[3.188, 5.194, 0.0], [-9.565, 5.194, 0.0], [-4.846, 2.292, 35.549]], "species": ["Ge", "Ge", "Ge", "Ge", "Ni", "Ni", "Ni", "Ni", "Ni", "Ni", "Ni", "Ni", "Ge", "Ge", "Ge", "Ge", "Ge", "Ni", "Ge", "Ge", "Ni", "Ge", "Ni", "N", "N", "Ga", "Ga", "N", "N", "Ga", "Ga", "Ga", "N", "Ga", "N", "Ga", "N", "Ga", "N", "N", "N", "Ga", "Ga", "Ga", "N", "Ga", "N", "N", "Ga", "N", "Ga", "N", "N", "Ga", "Ga", "Ga", "N", "Ga", "N", "Ga", "N", "Ga", "N", "Ga", "N", "Ga", "N", "Ga", "N", "Ga", "N", "Ga", "N", "Ga", "N", "Ga", "N", "Ga", "N", "Ga", "N", "Ga", "N", "Ga", "N", "Ga", "N", "Ga", "N", "Ga", "N", "Ga", "N", "Ga", "N", "Ga", "N", "Ga", "N", "Ga", "N", "Ga", "N", "Ga", "N", "Ga", "N", "Ga", "N", "Ga", "N", "Ga", "N", "Ga", "N", "Ga", "N", "Ga", "N", "Ga", "Ga", "Ga", "N", "N", "N", "Ga", "N", "Ga", "Ga", "N", "Ga", "N", "Ga", "N", "N", "N", "N", "N", "Ga", "Ga", "Ga", "N", "Ga", "Ga", "Ga", "Ga", "N", "N", "N", "Ga", "N", "Ni", "Ge", "Ge", "Ni", "Ni", "Ge", "Ge", "Ni", "Ge", "Ni", "Ge", "Ni", "Ni", "Ni", "Ge", "Ge", "Ni", "Ni", "Ni", "Ni", "Ge", "Ge", "Ge", "Ge", "Ge", "Ge", "Ge", "Ge", "Ni", "Ni", "Ni", "Ni", "Ni", "Ni", "Ni", "Ni", "Ge", "Ge", "Ge", "Ge"], "cartesian_positions_angstrom": [[1.138, 3.521, -15.353], [-7.158, 5.466, -15.304], [-3.548, 6.021, -15.278], [-2.313, 2.922, -15.283], [-1.467, 7.515, -15.267], [-6.281, 10.109, -15.272], [-4.239, 8.252, -15.182], [0.517, 5.716, -15.167], [-8.256, 6.962, -13.816], [-5.447, 6.247, -13.816], [-3.364, 4.27, -13.623], [-0.653, 3.556, -13.586], [-0.887, 1.093, -13.575], [-1.407, 5.782, -13.559], [-5.646, 3.669, -13.515], [-6.063, 8.502, -13.47], [-7.219, 5.518, -12.379], [0.53, 5.652, -12.28], [1.309, 3.47, -12.113], [-3.775, 6.037, -12.102], [-4.216, 8.308, -12.082], [-2.326, 2.782, -11.952], [-1.542, 7.328, -11.798], [1.573, 3.244, -10.194], [-1.676, 3.327, -10.183], [-1.558, 5.32, -10.129], [1.554, 5.266, -10.135], [-4.765, 8.411, -10.139], [-4.791, 3.175, -10.089], [-4.734, 5.101, -10.032], [-7.931, 5.129, -10.03], [-6.362, 7.762, -9.303], [-0.005, 0.663, -9.277], [-0.038, 2.624, -9.288], [-6.339, 5.816, -9.176], [-3.201, 7.763, -9.189], [0.02, 5.861, -9.12], [-3.217, 2.627, -9.127], [-3.156, 5.815, -9.105], [-6.389, 8.425, -7.434], [-0.017, 3.22, -7.419], [-6.384, 10.382, -7.382], [-6.363, 5.185, -7.322], [-0.001, 5.177, -7.314], [-3.19, 8.429, -7.342], [-3.171, 5.193, -7.286], [-3.185, 3.243, -7.305], [-7.982, 5.831, -6.461], [-7.973, 7.79, -6.478], [1.608, 5.822, -6.44], [-4.799, 7.799, -6.452], [-4.784, 5.842, -6.417], [-1.578, 5.834, -6.4], [-1.584, 2.584, -6.432], [-1.602, 7.789, -6.414], [-1.591, 5.188, -4.574], [-1.589, 3.232, -4.602], [1.599, 5.187, -4.593], [1.592, 3.229, -4.628], [-4.784, 5.197, -4.582], [-4.784, 3.243, -4.588], [-7.974, 5.199, -4.602], [-4.789, 8.436, -4.61], [-3.188, 2.599, -3.682], [0.0, 5.836, -3.682], [0.0, 2.599, -3.682], [0.0, 0.642, -3.682], [-3.188, 7.792, -3.682], [-3.188, 5.836, -3.682], [-6.377, 7.792, -3.682], [-6.377, 5.836, -3.682], [0.0, 5.196, -1.841], [0.0, 3.239, -1.841], [0.0, 0.002, -1.841], [-6.377, 8.433, -1.841], [-3.188, 5.196, -1.841], [-3.188, 3.239, -1.841], [-6.377, 5.196, -1.841], [-3.188, 8.433, -1.841], [-1.594, 2.599, -0.92], [1.594, 5.836, -0.92], [1.594, 2.599, -0.92], [-7.971, 5.836, -0.92], [-4.783, 2.599, -0.92], [-1.594, 5.836, -0.92], [-4.783, 7.792, -0.92], [-4.783, 5.836, -0.92], [1.594, 5.196, 0.92], [1.594, 3.239, 0.92], [-7.971, 5.196, 0.92], [-4.783, 8.433, 0.92], [-1.594, 5.196, 0.92], [-1.594, 3.239, 0.92], [-4.783, 5.196, 0.92], [-4.783, 3.239, 0.92], [0.0, 2.599, 1.841], [0.0, 0.642, 1.841], [-6.377, 7.792, 1.841], [-6.377, 5.836, 1.841], [-3.188, 2.599, 1.841], [0.0, 5.836, 1.841], [-3.188, 7.792, 1.841], [-3.188, 5.836, 1.841], [0.0, 0.002, 3.682], [-6.377, 8.433, 3.682], [-6.377, 5.196, 3.682], [-3.188, 8.433, 3.682], [0.0, 5.196, 3.682], [0.0, 3.239, 3.682], [-3.188, 5.196, 3.682], [-3.188, 3.239, 3.682], [1.592, 2.598, 4.579], [-7.972, 5.836, 4.6], [-4.783, 7.786, 4.577], [-4.78, 5.831, 4.608], [-1.596, 2.606, 4.596], [1.591, 5.842, 4.608], [-4.776, 2.595, 4.59], [-1.593, 5.831, 4.622], [-7.971, 5.189, 6.43], [1.587, 5.206, 6.441], [-4.776, 5.192, 6.448], [1.582, 3.25, 6.412], [-4.788, 8.429, 6.412], [-4.763, 3.236, 6.432], [-1.59, 5.207, 6.471], [-1.596, 3.251, 6.446], [-3.186, 7.779, 7.289], [-6.39, 7.777, 7.286], [-6.384, 5.832, 7.353], [-0.001, 2.603, 7.321], [0.001, 0.647, 7.362], [-3.177, 2.619, 7.37], [-3.189, 5.824, 7.41], [0.01, 5.854, 7.417], [-3.169, 8.448, 9.09], [-6.425, 8.417, 9.118], [0.015, 3.267, 9.164], [-6.386, 10.364, 9.184], [-6.348, 5.21, 9.213], [0.042, 5.216, 9.258], [-3.173, 3.269, 9.251], [-3.231, 5.235, 9.294], [-4.769, 7.83, 10.004], [-7.987, 7.735, 10.011], [-1.612, 7.814, 10.063], [-7.997, 5.725, 10.168], [1.644, 5.874, 10.162], [-4.817, 5.912, 10.173], [-1.561, 2.698, 10.162], [-1.569, 5.863, 10.19], [-7.818, 4.406, 11.693], [-1.038, 0.817, 12.052], [-1.466, 5.303, 12.055], [-5.514, 5.778, 12.122], [-8.224, 6.757, 12.118], [-5.642, 3.461, 12.2], [-6.192, 8.02, 12.29], [-0.738, 3.163, 12.364], [-3.675, 5.635, 13.522], [0.411, 5.371, 13.602], [-2.573, 2.622, 13.627], [-4.266, 7.928, 13.733], [-6.354, 9.848, 13.767], [-1.613, 7.115, 13.735], [1.12, 3.166, 13.783], [-7.172, 5.282, 13.797], [-0.807, 3.23, 15.261], [-3.479, 4.026, 15.326], [-5.461, 5.865, 15.351], [-8.345, 6.612, 15.416], [-5.772, 3.391, 15.34], [-1.131, 0.82, 15.355], [-6.148, 8.088, 15.368], [-1.348, 5.469, 15.4], [-7.197, 5.202, 16.979], [-2.402, 2.641, 17.015], [1.037, 3.138, 17.004], [-3.666, 5.712, 16.991], [-4.289, 7.948, 16.94], [0.464, 5.359, 17.041], [-6.342, 9.815, 16.978], [-1.53, 7.196, 17.035], [-8.28, 6.607, 18.624], [-3.538, 4.02, 18.67], [-0.732, 3.26, 18.719], [-5.536, 5.884, 18.589], [-1.042, 0.797, 18.672], [-5.866, 3.408, 18.648], [-6.093, 8.119, 18.631], [-1.343, 5.483, 18.688]]}, "structure_relaxed_in_r2scan": {"lattice_angstrom": [[3.188, 5.194, 0.0], [-9.565, 5.194, 0.0], [-4.86, 2.251, 35.601]], "species": ["Ge", "Ge", "Ge", "Ge", "Ni", "Ni", "Ni", "Ni", "Ni", "Ni", "Ni", "Ni", "Ge", "Ge", "Ge", "Ge", "Ge", "Ni", "Ge", "Ge", "Ni", "Ge", "Ni", "N", "N", "Ga", "Ga", "N", "N", "Ga", "Ga", "Ga", "N", "Ga", "N", "Ga", "N", "Ga", "N", "N", "N", "Ga", "Ga", "Ga", "N", "Ga", "N", "N", "Ga", "N", "Ga", "N", "N", "Ga", "Ga", "Ga", "N", "Ga", "N", "Ga", "N", "Ga", "N", "Ga", "N", "Ga", "N", "Ga", "N", "Ga", "N", "Ga", "N", "Ga", "N", "Ga", "N", "Ga", "N", "Ga", "N", "Ga", "N", "Ga", "N", "Ga", "N", "Ga", "N", "Ga", "N", "Ga", "N", "Ga", "N", "Ga", "N", "Ga", "N", "Ga", "N", "Ga", "N", "Ga", "N", "Ga", "N", "Ga", "N", "Ga", "N", "Ga", "N", "Ga", "N", "Ga", "N", "Ga", "N", "Ga", "Ga", "Ga", "N", "N", "N", "Ga", "N", "Ga", "Ga", "N", "Ga", "N", "Ga", "N", "N", "N", "N", "N", "Ga", "Ga", "Ga", "N", "Ga", "Ga", "Ga", "Ga", "N", "N", "N", "Ga", "N", "Ni", "Ge", "Ge", "Ni", "Ni", "Ge", "Ge", "Ni", "Ge", "Ni", "Ge", "Ni", "Ni", "Ni", "Ge", "Ge", "Ni", "Ni", "Ni", "Ni", "Ge", "Ge", "Ge", "Ge", "Ge", "Ge", "Ge", "Ge", "Ni", "Ni", "Ni", "Ni", "Ni", "Ni", "Ni", "Ni", "Ge", "Ge", "Ge", "Ge"], "cartesian_positions_angstrom": [[1.124, 3.517, -15.362], [-7.205, 5.464, -15.348], [-3.532, 6.004, -15.308], [-2.319, 2.94, -15.307], [-1.474, 7.507, -15.305], [-6.315, 10.078, -15.298], [-4.251, 8.247, -15.338], [0.533, 5.726, -15.145], [-8.262, 6.988, -13.808], [-5.478, 6.217, -13.916], [-3.368, 4.266, -13.631], [-0.665, 3.563, -13.6], [-0.861, 1.082, -13.551], [-1.409, 5.797, -13.542], [-5.678, 3.619, -13.54], [-5.998, 8.487, -13.491], [-7.223, 5.525, -12.407], [0.542, 5.653, -12.281], [1.32, 3.483, -12.111], [-3.862, 6.05, -12.149], [-4.188, 8.343, -12.031], [-2.334, 2.787, -11.951], [-1.57, 7.322, -11.789], [1.575, 3.254, -10.191], [-1.683, 3.338, -10.192], [-1.549, 5.352, -10.153], [1.543, 5.272, -10.13], [-4.761, 8.426, -10.089], [-4.791, 3.181, -10.053], [-4.727, 5.108, -10.046], [-7.922, 5.139, -10.031], [-6.36, 7.769, -9.292], [-0.004, 0.674, -9.279], [-0.044, 2.632, -9.297], [-6.333, 5.826, -9.17], [-3.2, 7.769, -9.17], [0.02, 5.874, -9.103], [-3.214, 2.637, -9.123], [-3.152, 5.82, -9.108], [-6.391, 8.432, -7.42], [-0.018, 3.226, -7.418], [-6.384, 10.386, -7.391], [-6.36, 5.188, -7.328], [-0.002, 5.183, -7.315], [-3.188, 8.434, -7.319], [-3.168, 5.198, -7.295], [-3.181, 3.249, -7.293], [-7.982, 5.835, -6.462], [-7.976, 7.792, -6.482], [1.611, 5.825, -6.438], [-4.801, 7.802, -6.448], [-4.782, 5.846, -6.416], [-1.578, 5.838, -6.395], [-1.582, 2.586, -6.432], [-1.598, 7.791, -6.409], [-1.592, 5.188, -4.577], [-1.588, 3.234, -4.596], [1.6, 5.187, -4.596], [1.59, 3.23, -4.624], [-4.783, 5.198, -4.587], [-4.782, 3.245, -4.579], [-7.975, 5.2, -4.607], [-4.79, 8.438, -4.602], [-3.188, 2.599, -3.682], [0.0, 5.836, -3.682], [0.0, 2.599, -3.682], [0.0, 0.642, -3.682], [-3.188, 7.792, -3.682], [-3.188, 5.836, -3.682], [-6.377, 7.792, -3.682], [-6.377, 5.836, -3.682], [0.0, 5.196, -1.841], [0.0, 3.239, -1.841], [0.0, 0.002, -1.841], [-6.377, 8.433, -1.841], [-3.188, 5.196, -1.841], [-3.188, 3.239, -1.841], [-6.377, 5.196, -1.841], [-3.188, 8.433, -1.841], [-1.594, 2.599, -0.92], [1.594, 5.836, -0.92], [1.594, 2.599, -0.92], [-7.971, 5.836, -0.92], [-4.783, 2.599, -0.92], [-1.594, 5.836, -0.92], [-4.783, 7.792, -0.92], [-4.783, 5.836, -0.92], [1.594, 5.196, 0.92], [1.594, 3.239, 0.92], [-7.971, 5.196, 0.92], [-4.783, 8.433, 0.92], [-1.594, 5.196, 0.92], [-1.594, 3.239, 0.92], [-4.783, 5.196, 0.92], [-4.783, 3.239, 0.92], [0.0, 2.599, 1.841], [0.0, 0.642, 1.841], [-6.377, 7.792, 1.841], [-6.377, 5.836, 1.841], [-3.188, 2.599, 1.841], [0.0, 5.836, 1.841], [-3.188, 7.792, 1.841], [-3.188, 5.836, 1.841], [0.0, 0.002, 3.682], [-6.377, 8.433, 3.682], [-6.377, 5.196, 3.682], [-3.188, 8.433, 3.682], [0.0, 5.196, 3.682], [0.0, 3.239, 3.682], [-3.188, 5.196, 3.682], [-3.188, 3.239, 3.682], [1.592, 2.599, 4.579], [-7.972, 5.839, 4.594], [-4.783, 7.787, 4.579], [-4.78, 5.833, 4.605], [-1.598, 2.607, 4.597], [1.591, 5.845, 4.604], [-4.776, 2.597, 4.593], [-1.593, 5.834, 4.619], [-7.969, 5.193, 6.429], [1.587, 5.209, 6.441], [-4.775, 5.195, 6.45], [1.584, 3.255, 6.404], [-4.785, 8.434, 6.407], [-4.762, 3.239, 6.43], [-1.59, 5.21, 6.474], [-1.6, 3.254, 6.44], [-3.185, 7.784, 7.297], [-6.387, 7.785, 7.287], [-6.383, 5.841, 7.343], [-0.001, 2.61, 7.314], [0.002, 0.656, 7.348], [-3.179, 2.624, 7.381], [-3.187, 5.83, 7.405], [0.011, 5.86, 7.412], [-3.169, 8.464, 9.083], [-6.42, 8.441, 9.108], [0.018, 3.282, 9.137], [-6.38, 10.385, 9.182], [-6.345, 5.226, 9.215], [0.041, 5.226, 9.263], [-3.176, 3.277, 9.248], [-3.238, 5.242, 9.3], [-4.766, 7.847, 10.016], [-7.985, 7.763, 9.999], [-1.622, 7.832, 10.081], [-7.989, 5.739, 10.157], [1.651, 5.887, 10.162], [-4.82, 5.932, 10.156], [-1.547, 2.713, 10.162], [-1.573, 5.87, 10.192], [-7.802, 4.391, 11.712], [-1.034, 0.821, 12.055], [-1.456, 5.278, 12.043], [-5.529, 5.77, 12.147], [-8.207, 6.752, 12.054], [-5.586, 3.452, 12.244], [-6.172, 8.008, 12.305], [-0.756, 3.144, 12.372], [-3.66, 5.598, 13.53], [0.421, 5.351, 13.602], [-2.594, 2.617, 13.617], [-4.244, 7.904, 13.745], [-6.388, 9.819, 13.781], [-1.599, 7.067, 13.741], [1.112, 3.119, 13.772], [-7.197, 5.293, 13.79], [-0.826, 3.193, 15.257], [-3.458, 4.029, 15.357], [-5.466, 5.831, 15.366], [-8.361, 6.577, 15.455], [-5.756, 3.364, 15.34], [-1.142, 0.77, 15.385], [-6.168, 8.065, 15.373], [-1.336, 5.445, 15.409], [-7.182, 5.169, 16.982], [-2.406, 2.63, 17.036], [0.991, 3.117, 17.014], [-3.693, 5.698, 17.019], [-4.31, 7.942, 16.919], [0.466, 5.339, 17.095], [-6.335, 9.779, 17.03], [-1.546, 7.156, 17.034], [-8.269, 6.575, 18.588], [-3.562, 4.003, 18.681], [-0.73, 3.208, 18.788], [-5.559, 5.838, 18.624], [-1.025, 0.776, 18.684], [-5.889, 3.35, 18.68], [-6.062, 8.075, 18.664], [-1.394, 5.44, 18.681]]}}], "run_times": ["structure search with the learned potential PET-MAD, 2 runs (96 to 191 atoms): 675 to 998 s each on 16 vCPUs (AMD EPYC).", "r²SCAN relaxation in our DFT code, 2 runs (96 to 191 atoms): 141 to 315 s each on 16 vCPUs (AMD EPYC).", "r²SCAN single point in our DFT code (96 atoms): 286 s on 16 vCPUs (AMD EPYC).", "r²SCAN single point in our DFT code (191 atoms): 336 s on 16 vCPUs (AMD EPYC)."]}